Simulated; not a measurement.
{"formula": "BaSrAg2S2F2", "space_group": "P4mm", "property": "effective masses", "method": {"name": "r²SCAN without spin–orbit coupling or phonons, as the bare bands' conductivity masses, averaged over each edge's carriers at 300 K", "program": "The DFT code and BoltzTraP2 26.3.1", "known_error": "In our tests against HSE06 with spin–orbit coupling, r²SCAN's mean masses were 8% off for the electrons of 12 semiconductors and 13% off for the holes of nine, which were mostly too light."}, "notes": ["A carrier's mass is the harmonic mean over directions.", "The distance to the next band is the least at one k-point, among the states within 0.1 eV of the edge.", "Spin–orbit coupling splits a degenerate valence top, and can make the holes' density-of-states mass lighter.", "The remaining notes are on the crystal's structure and ground state.", "r²SCAN puts Cu's and Ag's filled d levels too high, so such a compound's gap is typically 0.6 to 1.1 eV too narrow, and can close."], "structure": {"cell": {"a": 4.155, "c": 9.253}, "sites": [["Ag", "2c", 0.5, 0, 0], ["Ba", "1a", 0, 0, 0.3447], ["Sr", "1b", 0.5, 0.5, 0.666], ["S", "1a", 0, 0, 0.8176], ["S", "1b", 0.5, 0.5, 0.1862], ["F", "2c", 0.5, 0, 0.5192]], "relaxed_in": "r²SCAN", "starting_structure": "a calculated one from the Open Quantum Materials Database"}, "values": {"electron_mass_mₑ": 0.42, "electron_masses_by_direction_mₑ": {"in the ab plane": 0.38, "along c": 0.55}, "electron_density_of_states_mass_mₑ": 0.41, "effective_density_of_conduction_states_at_300_K_per_cm3": 6.6e+18, "conduction_bottom_at": "Γ", "distance_to_the_next_conduction_band_eV": 1.53, "hole_mass_mₑ": 1.2, "hole_masses_by_direction_mₑ": {"in the ab plane": 0.82, "along c": 43}, "hole_density_of_states_mass_mₑ": 3.5, "effective_density_of_valence_states_at_300_K_per_cm3": 1.6e+20, "valence_top_at": "Γ", "distance_to_the_next_valence_band_eV": 0.0}, "ground_state": {"method": "r²SCAN", "program": "dft", "energy_above_hull_meV_per_atom": 6, "magnetic_order": "none"}, "notes_on_the_results": {"notes": ["Two bands meet at the valence top."]}, "run_times": {"this_property": ["r²SCAN single point with band energies, 3 runs (8 atoms, 64 k-points): from 10 s (bands at 40 k-points) to 19 s (bands at 81 k-points) on 4 vCPUs (AMD EPYC), summing to 39 s.", "r²SCAN single point with band energies, 4 runs (8 atoms, 64 k-points): from 10 s (bands at 237 k-points) to 14 s (bands at 320 k-points) on 16 vCPUs (AMD EPYC), summing to 45 s.", "BoltzTraP2, band interpolation and Boltzmann transport (8 atoms, 3 bands, 523 irreducible k-points): 11 s on 4 vCPUs (AMD EPYC).", "Together these used 15 vCPU-minutes."]}}